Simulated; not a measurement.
{"formula": "CaSiN2", "space_group": "Pbca", "property": "relaxed structure and ground state", "method": {"name": "r²SCAN0", "program": "dft", "in_general": "The crystal is relaxed with density functional theory in a plane-wave PAW code, using r²SCAN0, a hybrid of r²SCAN with a quarter of exact exchange, with spin. DFT starts from a learned potential's guess (PET-MAD or PET-OMat) where that lies near the starting structure, and from the starting structure too where the guess goes far. A few collinear magnetic orders are tried wherever a moment survives, and the relaxation keeps the starting symmetry unless such an order lowers it. All this is at 0 K, for perfectly ordered crystals, without zero-point energy, spin–orbit coupling, a Hubbard U or long-range dispersion forces. Here r²SCAN relaxes each crystal first and searches its magnetic orders. r²SCAN0 then relaxes it again on a coarser k-mesh, and its energy is corrected to the usual mesh by the change that r²SCAN shows between the two. In HSE06, where we tested it, that leaves an error of about 2 meV per atom in an insulator, and up to 20 in a metal. Where both functionals give a crystal no moments and a gap of over 0.15 eV, and r²SCAN shows that the coarser mesh displaces its structure, that is corrected in the same way."}, "structure": {"cell": {"a": 5.101, "b": 10.155, "c": 14.725}, "sites": [["Ca", "8c", 0.1518, 0.2254, 0.1876], ["Ca", "8c", 0.2411, 0.5095, 0.5651], ["Si", "8c", 0.1834, 0.23, 0.4372], ["Si", "8c", 0.2271, 0.5163, 0.812], ["N", "8c", 0.0944, 0.5231, 0.2158], ["N", "8c", 0.1483, 0.7234, 0.0352], ["N", "8c", 0.1962, 0.5734, 0.4089], ["N", "8c", 0.2235, 0.1796, 0.8384]], "relaxed_in": "r²SCAN0", "starting_structure": "a measured one from the Crystallography Open Database", "before_relaxation": {"space_group": "Pbca", "cell": {"a": 5.123, "b": 10.207, "c": 14.823}, "sites": [["Ca", "8c", 0.1538, 0.2259, 0.1876], ["Ca", "8c", 0.2414, 0.5097, 0.565], ["Si", "8c", 0.1828, 0.23, 0.4372], ["Si", "8c", 0.2265, 0.5166, 0.8121], ["N", "8c", 0.0949, 0.5226, 0.2155], ["N", "8c", 0.1495, 0.7239, 0.0354], ["N", "8c", 0.1972, 0.5732, 0.409], ["N", "8c", 0.2238, 0.1798, 0.8382]]}}, "values": {"volume_Å3_per_atom": 11.92, "density_g_per_cm3": 3.35, "formation_energy_eV_per_atom": -1.458, "band_gap_eV": 5.85, "least_direct_gap_eV": 5.85, "magnetic_order": "none"}, "measured": ["Measured at 150 K: a = 5.123 Å, b = 10.207 Å and c = 14.823 Å (Gál et al., Inorganic Chemistry, 2004; COD 4311197). The relaxed volume is 1.6% smaller. In the measured cell, the relaxed fractional coordinates put every atom within 0.02 Å of its measured place."], "notes_on_the_results": {"notes": ["Relaxed CaSiN₂: space group Pbca, 64 atoms in the primitive cell, 11.92 Å³ per atom, 3.35 g/cm³", "Neighbours: Ca1 has 8 N at 2.42 to 3.10 Å, 2 Si at 3.01 and 3.09 Å and 1 Ca at 3.02 Å [2 more N at 3.66 to 3.69 Å]. Ca2 has 6 N (4 at 2.40 to 2.47 and 2 at 2.79 to 3.02 Å), 1 Si at 2.95 Å and 1 Ca at 3.02 Å [2 more N at 3.26 to 3.35 Å]. Si1 and Si2 have 4 N at 1.72 to 1.76 Å [SiN₄ tetrahedron, angles 104 to 120°]. N1 and N3 have 2 Si at 1.73 to 1.76 Å (126 to 130° apart) and 4 Ca (2 at 2.40 to 2.46 and 2 at 2.75 to 3.07 Å). N2 and N4 have 2 Si at 1.72 to 1.74 Å (131 to 136° apart) and 3 Ca (2 at 2.42 to 2.47 and 1 at 2.79 to 3.10 Å). The shortest Si–Si distance is 3.12 Å.", "Formation energy: −1.458 eV per atom, from fcc Ca (space group Fm-3m), Si (space group Fd-3m) and N₂ molecules.", "Magnetism: no moments.", "r²SCAN had relaxed the crystal to 12.06 Å³ per atom.", "Band gap (r²SCAN0): 5.85 eV, direct, at Γ. On this structure r²SCAN's gap is 4.01 eV, and direct."]}, "run_times": {"this_calculation": ["The learned potential PET-MAD, first guess at the structure, which DFT may not use (64 atoms): 13 s on 4 vCPUs (Intel Xeon).", "r²SCAN single point, 2 runs (64 atoms): 21 s (6 k-points) and 80 s (16 k-points, spin-polarised) on 4 vCPUs (Intel Xeon).", "r²SCAN single point (64 atoms, 60 k-points): 3 s on one H100 GPU.", "r²SCAN single point (64 atoms, 60 k-points): 30 s on 16 vCPUs (AMD EPYC).", "r²SCAN relaxation (64 atoms, 16 k-points, 6 steps): 18 s on 16 vCPUs (AMD EPYC).", "r²SCAN0 relaxation (64 atoms, 6 k-points, 5 steps): 3.3 min on 16 vCPUs (Intel Xeon).", "r²SCAN single point with band energies, 2 runs (64 atoms, 16 k-points): 22 s (bands at 4 k-points) and 72 s (bands at 36 k-points) on 16 vCPUs.", "r²SCAN0 single point (64 atoms, 8 k-points): 26 s on 32 vCPUs (AMD EPYC).", "Together these used 1.9 vCPU-hours and 3 s of an H100."]}}